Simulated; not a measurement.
{"material": "Zn₀.₉₃₇₅Mg₀.₀₆₂₅Te/AlAs₀.₁₈₇₅Sb₀.₈₁₂₅ on AlAs₀.₁₈₇₅Sb₀.₈₁₂₅(110)", "family": "junctions between semiconductors of different families", "design": {"substrate": "AlAs0.1875Sb0.8125", "face": "110", "first": "Zn0.9375Mg0.0625Te", "second": "AlAs0.1875Sb0.8125"}, "junction": "Zn₀.₉₃₇₅Mg₀.₀₆₂₅Te/AlAs₀.₁₈₇₅Sb₀.₈₁₂₅ on AlAs₀.₁₈₇₅Sb₀.₈₁₂₅(110)", "substrate": "AlAs0.1875Sb0.8125", "face": "110", "method": "VASP. Each layer is strained to the substrate's lattice and relaxed in r²SCAN+rVV10. Its band edges are HSE06's, plus the shift that spin–orbit coupling gives the valence edge in r²SCAN. A superlattice of the two, relaxed in r²SCAN, lines them up. An alloy's conduction edge is the centre of its lowest unfolded valley. Its valence edge comes from the centre of its cell's three top levels, split again by the standard three-band formula, with its parents' calculated splitting under this strain and the cell's own strength of spin–orbit coupling.", "check_against_measurements": {"summary": "Against 14 measured junctions between families, the barrier for holes missed by 0.38 eV on average and by up to 0.75. Ten have germanium or its tin alloy as one side, six of them from one laboratory, and all ten steps came out too large in size. Only two join a III–V to a II–VI, and both came out about 0.2 eV too small. The other two, with silicon and copper chloride, came out 0.6 eV too small, and silicon-rich layers were left out of these rules after that was seen. Ten were measured on (001), where the offset depends on the interface's make-up, and all were calculated on (110). Barriers for electrons missed by 0.34 on average, their changes were no better than predicting none, and the gaps weren't scored.", "properties": {"barrier for holes": {"bar": "missed, with values 0.38 eV off on average against a bar of 0.34, though its error in a change is 0.17 where predicting no change has 0.49", "least_change_taken_as_resolved": "0.65 eV"}}, "failed": {"barrier for electrons": "an error in a change of 0.34 eV, against a bar of 0.17 and 0.33 for predicting no change"}}, "limits": "The atoms are at rest and the interfaces abrupt. Each layer is taken as coherent and uniform, whether or not it could be grown so. This method's gaps are mostly too small, by up to about 0.3 eV in cubic III–V compounds, 0.5 in cubic II–VI ones and 0.9 in ZnO, so it can close a narrow gap that is really open. Real interfaces between families mix and dope each other, which is left out. Against the centre of the top levels in cells of 256 atoms, in r²SCAN without spin–orbit coupling, an alloy's valence edge was mostly within 0.04 eV, but up to 0.12 too low in alloys of very unlike anions, whose highest, partly localised level lay up to 0.18 above it. The small cell also mixes the valleys, so the conduction edge can lie 0.3 eV above the cell's lowest level, and is then uncertain by about 0.1.", "definition": "A barrier is the step in energy that a carrier meets in passing from the first layer into the second, as the mean of the superlattice's two interfaces. For electrons it is the second layer's conduction edge less the first's, and for holes the first layer's valence edge less the second's.", "barriers_eV": {"HSE06": {"electrons": -0.147, "holes": -0.443}, "HSE06 with spin–orbit coupling": {"electrons": -0.147, "holes": -0.365}}, "alignment_as_calculated": "of type I, with both carriers in the second layer, though its smaller barrier is near enough to zero for the method's error to change the type", "first_layer": {"material": "Zn0.9375Mg0.0625Te", "cell": "one special quasirandom structure of 32 atoms", "unstrained_a_by_Vegards_law_A": 6.11, "mean_strain_in_plane_percent": -0.64, "strain_along_growth_axis_percent": 0.44, "mean_tensile_stress_in_plane_GPa": -0.6, "mean_bond_lengths_A": {"Mg–Te": 2.736, "Zn–Te": 2.632}, "band_gap_eV": {"HSE06": 2.273, "HSE06 with spin–orbit coupling": 2.007}, "HSE06_valleys_above_conduction_edge_eV": {"Γ": [0.0], "L": [0.45, 0.45, 0.36, 0.36], "Δ": [0.69, 0.69, 0.64], "X": [0.74, 0.74, 0.65]}, "splitting_of_top_two_valence_bands_from_its_parents_under_this_strain_eV": 0.046, "small_cells_own_highest_level_above_the_valence_edge_eV": -0.002, "structure_before_relaxing": {"cell_A": [[8.586, 0.0, 0.0], [0.0, 12.142, 0.0], [0.0, 0.0, 8.674]], "symbols": ["Zn", "Te", "Zn", "Te", "Zn", "Te", "Zn", "Te", "Zn", "Te", "Zn", "Te", "Zn", "Te", "Zn", "Te", "Zn", "Te", "Zn", "Te", "Zn", "Te", "Zn", "Te", "Zn", "Te", "Zn", "Te", "Zn", "Te", "Mg", "Te"], "positions_A": [[0.0, 0.0, 1.084], [0.0, 1.518, 3.253], [2.146, 3.036, 3.253], [2.146, 4.553, 1.084], [0.0, 0.0, 5.421], [0.0, 1.518, 7.59], [2.146, 3.036, 7.59], [2.146, 4.553, 5.421], [0.0, 6.071, 1.084], [0.0, 7.589, 3.253], [2.146, 9.106, 3.253], [2.146, 10.624, 1.084], [0.0, 6.071, 5.421], [0.0, 7.589, 7.59], [2.146, 9.106, 7.59], [2.146, 10.624, 5.421], [4.293, 0.0, 1.084], [4.293, 1.518, 3.253], [6.439, 3.036, 3.253], [6.439, 4.553, 1.084], [4.293, 0.0, 5.421], [4.293, 1.518, 7.59], [6.439, 3.036, 7.59], [6.439, 4.553, 5.421], [4.293, 6.071, 1.084], [4.293, 7.589, 3.253], [6.439, 9.106, 3.253], [6.439, 10.624, 1.084], [4.293, 6.071, 5.421], [4.293, 7.589, 7.59], [6.439, 9.106, 7.59], [6.439, 10.624, 5.421]]}, "structure_after_relaxing": {"cell_A": [[8.586, 0.0, 0.0], [0.0, 12.142, 0.0], [0.0, 0.0, 8.679]], "symbols": ["Zn", "Te", "Zn", "Te", "Zn", "Te", "Zn", "Te", "Zn", "Te", "Zn", "Te", "Zn", "Te", "Zn", "Te", "Zn", "Te", "Zn", "Te", "Zn", "Te", "Zn", "Te", "Zn", "Te", "Zn", "Te", "Zn", "Te", "Mg", "Te"], "positions_A": [[0.021, 0.03, 1.092], [0.011, 1.535, 3.251], [2.146, 3.041, 3.259], [2.146, 4.526, 1.098], [0.025, 0.03, 5.408], [0.002, 1.516, 7.591], [2.146, 3.038, 7.601], [2.146, 4.522, 5.418], [0.014, 6.052, 1.1], [-0.0, 7.581, 3.255], [2.146, 9.109, 3.261], [2.146, 10.618, 1.088], [0.017, 6.049, 5.407], [0.064, 7.515, 7.593], [2.146, 9.104, 7.602], [2.146, 10.616, 5.431], [4.272, 0.03, 1.092], [4.281, 1.535, 3.251], [6.439, 3.04, 3.262], [6.439, 4.546, 1.092], [4.268, 0.03, 5.408], [4.291, 1.516, 7.591], [6.439, 3.041, 7.601], [6.439, 4.546, 5.427], [4.278, 6.052, 1.1], [4.293, 7.581, 3.255], [6.439, 9.112, 3.254], [6.439, 10.69, 1.153], [4.276, 6.049, 5.407], [4.229, 7.514, 7.593], [6.439, 9.125, 7.583], [6.439, 10.697, 5.344]]}}, "second_layer": {"material": "AlAs0.1875Sb0.8125", "cell": "one special quasirandom structure of 32 atoms", "unstrained_a_by_Vegards_law_A": 6.071, "mean_strain_in_plane_percent": 0.0, "strain_along_growth_axis_percent": 0.01, "mean_tensile_stress_in_plane_GPa": 0.0, "mean_bond_lengths_A": {"Al–As": 2.504, "Al–Sb": 2.66}, "band_gap_eV": {"HSE06": 1.682, "HSE06 with spin–orbit coupling": 1.495}, "HSE06_valleys_above_conduction_edge_eV": {"X": [0.04, 0.02, 0.0], "Δ": [0.08, 0.04, 0.04], "L": [0.28, 0.28, 0.28, 0.28], "Γ": [0.47]}, "splitting_of_top_two_valence_bands_from_its_parents_under_this_strain_eV": 0.0, "small_cells_own_highest_level_above_the_valence_edge_eV": 0.02, "structure_before_relaxing": {"cell_A": [[8.586, 0.0, 0.0], [0.0, 12.142, 0.0], [0.0, 0.0, 8.586]], "symbols": ["Al", "As", "Al", "As", "Al", "Sb", "Al", "Sb", "Al", "As", "Al", "Sb", "Al", "Sb", "Al", "Sb", "Al", "Sb", "Al", "Sb", "Al", "Sb", "Al", "Sb", "Al", "Sb", "Al", "Sb", "Al", "Sb", "Al", "Sb"], "positions_A": [[0.0, 0.0, 1.073], [0.0, 1.518, 3.22], [2.146, 3.036, 3.22], [2.146, 4.553, 1.073], [0.0, 0.0, 5.366], [0.0, 1.518, 7.512], [2.146, 3.036, 7.512], [2.146, 4.553, 5.366], [0.0, 6.071, 1.073], [0.0, 7.589, 3.22], [2.146, 9.106, 3.22], [2.146, 10.624, 1.073], [0.0, 6.071, 5.366], [0.0, 7.589, 7.512], [2.146, 9.106, 7.512], [2.146, 10.624, 5.366], [4.293, 0.0, 1.073], [4.293, 1.518, 3.22], [6.439, 3.036, 3.22], [6.439, 4.553, 1.073], [4.293, 0.0, 5.366], [4.293, 1.518, 7.512], [6.439, 3.036, 7.512], [6.439, 4.553, 5.366], [4.293, 6.071, 1.073], [4.293, 7.589, 3.22], [6.439, 9.106, 3.22], [6.439, 10.624, 1.073], [4.293, 6.071, 5.366], [4.293, 7.589, 7.512], [6.439, 9.106, 7.512], [6.439, 10.624, 5.366]]}, "structure_after_relaxing": {"cell_A": [[8.586, 0.0, 0.0], [0.0, 12.142, 0.0], [0.0, 0.0, 8.587]], "symbols": ["Al", "As", "Al", "As", "Al", "Sb", "Al", "Sb", "Al", "As", "Al", "Sb", "Al", "Sb", "Al", "Sb", "Al", "Sb", "Al", "Sb", "Al", "Sb", "Al", "Sb", "Al", "Sb", "Al", "Sb", "Al", "Sb", "Al", "Sb"], "positions_A": [[0.003, 0.093, 1.179], [0.026, 1.553, 3.2], [2.047, 3.042, 3.125], [2.099, 4.553, 1.12], [0.018, 0.115, 5.255], [0.02, 1.538, 7.527], [2.119, 3.152, 7.628], [2.109, 4.545, 5.34], [0.095, 6.065, 1.172], [0.02, 7.554, 3.194], [2.041, 9.014, 3.217], [2.108, 10.624, 1.112], [0.009, 6.157, 5.257], [0.017, 7.55, 7.53], [2.125, 9.132, 7.512], [2.108, 10.625, 5.324], [4.294, -0.026, 1.095], [4.277, 1.556, 3.203], [6.549, 2.95, 3.211], [6.466, 4.561, 1.111], [4.279, -0.0, 5.345], [4.267, 1.548, 7.531], [6.457, 3.063, 7.517], [6.48, 4.553, 5.326], [4.178, 5.955, 1.101], [4.279, 7.568, 3.2], [6.55, 8.992, 3.202], [6.482, 10.624, 1.112], [4.289, 6.044, 5.349], [4.276, 7.558, 7.539], [6.461, 9.107, 7.527], [6.48, 10.624, 5.326]]}}, "superlattice_before_relaxing": {"cell_A": [[8.586, 0.0, 0.0], [0.0, 12.142, 0.0], [0.0, 0.0, 34.532]], "symbols": ["Zn", "Te", "Zn", "Te", "Zn", "Te", "Zn", "Te", "Zn", "Te", "Zn", "Te", "Zn", "Te", "Zn", "Te", "Zn", "Te", "Zn", "Te", "Zn", "Te", "Zn", "Te", "Zn", "Te", "Zn", "Te", "Zn", "Te", "Mg", "Te", "Zn", "Te", "Zn", "Te", "Zn", "Te", "Zn", "Te", "Zn", "Te", "Zn", "Te", "Zn", "Te", "Zn", "Te", "Zn", "Te", "Zn", "Te", "Zn", "Te", "Zn", "Te", "Zn", "Te", "Zn", "Te", "Zn", "Te", "Mg", "Te", "Al", "As", "Al", "As", "Al", "Sb", "Al", "Sb", "Al", "As", "Al", "Sb", "Al", "Sb", "Al", "Sb", "Al", "Sb", "Al", "Sb", "Al", "Sb", "Al", "Sb", "Al", "Sb", "Al", "Sb", "Al", "Sb", "Al", "Sb", "Al", "As", "Al", "As", "Al", "Sb", "Al", "Sb", "Al", "As", "Al", "Sb", "Al", "Sb", "Al", "Sb", "Al", "Sb", "Al", "Sb", "Al", "Sb", "Al", "Sb", "Al", "Sb", "Al", "Sb", "Al", "Sb", "Al", "Sb"], "positions_A": [[0.021, 0.03, 1.092], [0.011, 1.535, 3.251], [2.146, 3.041, 3.259], [2.146, 4.526, 1.098], [0.025, 0.03, 5.408], [0.002, 1.516, 7.591], [2.146, 3.038, 7.601], [2.146, 4.522, 5.418], [0.014, 6.052, 1.1], [8.585, 7.581, 3.255], [2.146, 9.109, 3.261], [2.146, 10.618, 1.088], [0.017, 6.049, 5.407], [0.064, 7.515, 7.593], [2.146, 9.104, 7.602], [2.146, 10.616, 5.431], [4.272, 0.03, 1.092], [4.281, 1.535, 3.251], [6.439, 3.04, 3.262], [6.439, 4.546, 1.092], [4.268, 0.03, 5.408], [4.291, 1.516, 7.591], [6.439, 3.041, 7.601], [6.439, 4.546, 5.427], [4.278, 6.052, 1.1], [4.293, 7.581, 3.255], [6.439, 9.112, 3.254], [6.439, 10.69, 1.153], [4.276, 6.049, 5.407], [4.229, 7.514, 7.593], [6.439, 9.125, 7.583], [6.439, 10.697, 5.344], [0.021, 0.03, 9.772], [0.011, 1.535, 11.93], [2.146, 3.041, 11.938], [2.146, 4.526, 9.777], [0.025, 0.03, 14.087], [0.002, 1.516, 16.271], [2.146, 3.038, 16.28], [2.146, 4.522, 14.097], [0.014, 6.052, 9.779], [8.585, 7.581, 11.934], [2.146, 9.109, 11.94], [2.146, 10.618, 9.767], [0.017, 6.049, 14.086], [0.064, 7.515, 16.272], [2.146, 9.104, 16.282], [2.146, 10.616, 14.11], [4.272, 0.03, 9.772], [4.281, 1.535, 11.93], [6.439, 3.04, 11.941], [6.439, 4.546, 9.771], [4.268, 0.03, 14.087], [4.291, 1.516, 16.271], [6.439, 3.041, 16.28], [6.439, 4.546, 14.107], [4.278, 6.052, 9.779], [4.293, 7.581, 11.934], [6.439, 9.112, 11.933], [6.439, 10.69, 9.833], [4.276, 6.049, 14.086], [4.229, 7.514, 16.272], [6.439, 9.125, 16.262], [6.439, 10.697, 14.024], [0.003, 0.093, 18.538], [0.026, 1.553, 20.558], [2.047, 3.042, 20.484], [2.099, 4.553, 18.479], [0.018, 0.115, 22.614], [0.02, 1.538, 24.886], [2.119, 3.152, 24.986], [2.109, 4.545, 22.698], [0.095, 6.065, 18.531], [0.02, 7.554, 20.552], [2.041, 9.014, 20.576], [2.108, 10.624, 18.47], [0.009, 6.157, 22.616], [0.017, 7.55, 24.888], [2.125, 9.132, 24.87], [2.108, 10.625, 22.683], [4.294, 12.116, 18.453], [4.277, 1.556, 20.562], [6.549, 2.95, 20.57], [6.466, 4.561, 18.469], [4.279, 12.142, 22.704], [4.267, 1.548, 24.889], [6.457, 3.063, 24.876], [6.48, 4.553, 22.684], [4.178, 5.955, 18.459], [4.279, 7.568, 20.558], [6.55, 8.992, 20.56], [6.482, 10.624, 18.47], [4.289, 6.044, 22.708], [4.276, 7.558, 24.897], [6.461, 9.107, 24.886], [6.48, 10.624, 22.684], [0.003, 0.093, 27.124], [0.026, 1.553, 29.145], [2.047, 3.042, 29.071], [2.099, 4.553, 27.066], [0.018, 0.115, 31.2], [0.02, 1.538, 33.472], [2.119, 3.152, 33.573], [2.109, 4.545, 31.285], [0.095, 6.065, 27.118], [0.02, 7.554, 29.139], [2.041, 9.014, 29.163], [2.108, 10.624, 27.057], [0.009, 6.157, 31.202], [0.017, 7.55, 33.475], [2.125, 9.132, 33.457], [2.108, 10.625, 31.269], [4.294, 12.116, 27.04], [4.277, 1.556, 29.149], [6.549, 2.95, 29.156], [6.466, 4.561, 27.056], [4.279, 12.142, 31.29], [4.267, 1.548, 33.476], [6.457, 3.063, 33.462], [6.48, 4.553, 31.271], [4.178, 5.955, 27.046], [4.279, 7.568, 29.145], [6.55, 8.992, 29.147], [6.482, 10.624, 27.057], [4.289, 6.044, 31.294], [4.276, 7.558, 33.484], [6.461, 9.107, 33.472], [6.48, 10.624, 31.271]]}, "superlattice_after_relaxing": {"cell_A": [[8.586, 0.0, 0.0], [0.0, 12.142, 0.0], [0.0, 0.0, 34.532]], "symbols": ["Zn", "Te", "Zn", "Te", "Zn", "Te", "Zn", "Te", "Zn", "Te", "Zn", "Te", "Zn", "Te", "Zn", "Te", "Zn", "Te", "Zn", "Te", "Zn", "Te", "Zn", "Te", "Zn", "Te", "Zn", "Te", "Zn", "Te", "Mg", "Te", "Zn", "Te", "Zn", "Te", "Zn", "Te", "Zn", "Te", "Zn", "Te", "Zn", "Te", "Zn", "Te", "Zn", "Te", "Zn", "Te", "Zn", "Te", "Zn", "Te", "Zn", "Te", "Zn", "Te", "Zn", "Te", "Zn", "Te", "Mg", "Te", "Al", "As", "Al", "As", "Al", "Sb", "Al", "Sb", "Al", "As", "Al", "Sb", "Al", "Sb", "Al", "Sb", "Al", "Sb", "Al", "Sb", "Al", "Sb", "Al", "Sb", "Al", "Sb", "Al", "Sb", "Al", "Sb", "Al", "Sb", "Al", "As", "Al", "As", "Al", "Sb", "Al", "Sb", "Al", "As", "Al", "Sb", "Al", "Sb", "Al", "Sb", "Al", "Sb", "Al", "Sb", "Al", "Sb", "Al", "Sb", "Al", "Sb", "Al", "Sb", "Al", "Sb", "Al", "Sb"], "positions_A": [[0.001, 0.014, 1.013], [0.007, 1.457, 3.243], [2.145, 2.975, 3.24], [2.151, 4.54, 1.097], [0.022, -0.024, 5.424], [0.0, 1.449, 7.619], [2.145, 2.975, 7.619], [2.144, 4.449, 5.422], [-0.005, 6.096, 1.015], [8.586, 7.508, 3.269], [2.145, 9.032, 3.294], [2.15, 10.597, 1.15], [0.017, 5.985, 5.429], [0.062, 7.45, 7.616], [2.145, 9.041, 7.615], [2.144, 10.558, 5.449], [4.289, 0.034, 1.039], [4.285, 1.462, 3.266], [6.44, 2.968, 3.276], [6.434, 4.533, 1.136], [4.269, -0.028, 5.434], [4.292, 1.451, 7.621], [6.44, 2.978, 7.614], [6.44, 4.478, 5.44], [4.298, 6.116, 1.037], [4.292, 7.513, 3.29], [6.44, 9.034, 3.247], [6.434, 10.601, 1.11], [4.274, 5.981, 5.435], [4.229, 7.451, 7.617], [6.439, 9.06, 7.582], [6.44, 10.632, 5.336], [0.019, -0.035, 9.806], [0.006, 1.462, 11.972], [2.146, 2.969, 11.969], [2.144, 4.458, 9.805], [0.027, -0.044, 14.136], [0.028, 1.522, 16.3], [2.135, 3.156, 16.489], [2.15, 4.441, 14.146], [0.014, 5.993, 9.811], [8.584, 7.518, 11.97], [2.145, 9.047, 11.938], [2.145, 10.555, 9.776], [0.019, 5.956, 14.104], [0.094, 7.435, 16.302], [2.138, 9.115, 16.322], [2.15, 10.547, 14.101], [4.273, -0.038, 9.801], [4.285, 1.464, 11.96], [6.439, 2.975, 11.938], [6.439, 4.483, 9.778], [4.265, -0.03, 14.128], [4.265, 1.517, 16.294], [6.447, 3.049, 16.323], [6.432, 4.475, 14.093], [4.276, 5.988, 9.805], [4.294, 7.525, 11.95], [6.441, 9.059, 11.946], [6.44, 10.618, 9.836], [4.27, 5.976, 14.079], [4.195, 7.426, 16.29], [6.443, 9.035, 16.305], [6.435, 10.618, 14.063], [0.017, 0.126, 18.584], [0.033, 1.621, 20.562], [2.049, 3.105, 20.508], [2.093, 4.564, 18.5], [0.016, 0.164, 22.602], [0.021, 1.601, 24.863], [2.122, 3.21, 24.969], [2.113, 4.621, 22.7], [0.099, 6.049, 18.589], [0.018, 7.621, 20.536], [2.042, 9.084, 20.544], [2.106, 10.65, 18.408], [0.007, 6.222, 22.6], [0.015, 7.617, 24.87], [2.126, 9.195, 24.864], [2.109, 10.677, 22.668], [4.296, 12.121, 18.49], [4.273, 1.621, 20.546], [6.55, 3.014, 20.554], [6.471, 4.567, 18.418], [4.28, 12.195, 22.681], [4.268, 1.606, 24.865], [6.456, 3.124, 24.864], [6.479, 4.616, 22.672], [4.171, 5.919, 18.509], [4.286, 7.639, 20.519], [6.555, 9.079, 20.548], [6.503, 10.698, 18.467], [4.294, 6.117, 22.679], [4.277, 7.624, 24.875], [6.46, 9.171, 24.887], [6.478, 10.677, 22.691], [0.002, 0.156, 27.099], [0.027, 1.627, 29.106], [2.048, 3.116, 29.033], [2.101, 4.619, 27.034], [0.011, 0.19, 31.151], [-0.003, 1.535, 33.445], [2.135, 3.064, 33.396], [2.104, 4.621, 31.239], [0.094, 6.124, 27.09], [0.023, 7.612, 29.108], [2.041, 9.077, 29.167], [2.109, 10.687, 27.055], [0.004, 6.242, 31.184], [-0.005, 7.624, 33.452], [2.135, 9.152, 33.443], [2.101, 10.694, 31.282], [4.294, 12.183, 27.021], [4.272, 1.625, 29.127], [6.546, 3.02, 29.156], [6.464, 4.623, 27.048], [4.285, 12.195, 31.256], [4.295, 1.541, 33.462], [6.45, 3.074, 33.438], [6.484, 4.622, 31.286], [4.177, 6.02, 27.021], [4.276, 7.622, 29.127], [6.55, 9.041, 29.129], [6.48, 10.689, 27.053], [4.291, 6.112, 31.288], [4.298, 7.633, 33.467], [6.451, 9.168, 33.404], [6.485, 10.697, 31.229]]}, "run_times": ["r²SCAN+rVV10 relaxation of a strained layer in VASP, 2 runs (32 atoms): 1,250 to 1,429 s each on 16 vCPUs (AMD EPYC).", "r²SCAN and HSE06 levels of a strained layer in VASP, 2 runs (32 atoms): 710 to 1,658 s each on 16 vCPUs (AMD EPYC).", "r²SCAN levels of a strained layer, without and with spin–orbit coupling, in VASP, 2 runs (32 atoms): 543 to 665 s each on 16 vCPUs (AMD EPYC).", "r²SCAN relaxation of the superlattice in VASP (128 atoms): 3,952 s on 60 vCPUs (AMD EPYC)."]}